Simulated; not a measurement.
{"film": "amorphous InGaZnO₄", "defect": "one Cl in place of an O", "series": "Cl atoms in place of O in amorphous InGaZnO₄, from site to site", "method": "Plane-wave PAW DFT in our DFT code, at the one k-point (¼, ¼, ¼) and at the film's own fixed lattice. r²SCAN found the structures, with the middle of a smooth cutoff at 330 eV in the searches and then at 540 eV. HSE06, DD-PBE0 and HISS are single points at those structures, at 510 eV. DD-PBE0 has 1/ε∞ = 0.276 of exact exchange, by the film's calculated ε∞, and HISS is a double range-separated hybrid. An even number of electrons was relaxed without spin, and then tested for a lower magnetic state in r²SCAN, but not in the hybrids. \"HSE06, relaxed\" is no single point, but has each structure converged again in HSE06. At each charge DFT relaxed starting structures about the site. Where a first round of those gave a form of the wanted sort, with an even number of electrons, a learned potential proposed more. The lowest form of that sort was taken, which needn't be the lowest in the cell. Where hops were searched, it then settled, step by step, into any lower minimum that it reaches with its charge kept, either over less than 0.2 eV or, if that minimum is no hop away, by a way no higher than its lowest hop. The film wasn't annealed about it. At +1 it's the ion Cl⁻ at the chosen O's site, or within 2.5 Å of it. At −1, r²SCAN searched for a form that traps two further electrons on metals, of which one lies within 4.2 Å of that site or of the ion. Where there is none, or the level (+1/−1) lies over the conduction edge, it's a shallow donor as far as this search shows, and any such trap is at most metastable. Its starts had the ion at or beside its site, so that form and level are for an ion that has had no time to diffuse away. Parting into a neutral vacancy and a distant ion is often lower, and is estimated apart, where both were calculated. That adds the vacancy's formation energy to that of the added ion that is its cell's lowest in r²SCAN, with no interaction or barrier. Charge 0 wasn't searched, since all three traps of one electron that we tested gave it to the band in a larger cell. A formation energy has the Fermi level at the same method's conduction edge, counts Cl from ½Cl₂ and O from ½O₂ at rest, and has Kumagai and Oba's correction for a charge's images. A level (q/q′) is the Fermi level at which those charges' lowest forms tie. Unless they say otherwise, levels are counted from the same method's conduction edge in the perfect cell, with its atoms at rest, so a positive one is in the band. The valence edge is that cell's highest filled level, and a level under it means that the holes would rather be in the band. Two charges' forms may lie at different places, and what is calculated from both then includes the energy of that move. The edges are from a 2×2×2 mesh through Γ. Electrons that spread over more than a quarter of the atoms are the band's, and give no value. Atoms' charges and spins, lengths and harmonic wavenumbers are r²SCAN's, the last with all but the defect's own atoms held. A free energy adds the ideal gases, those atoms' modes and an O₂'s spin states, less the chosen O's three modes for each O of the film that those atoms include or replace, and no other change in the film's vibrations or edges. To see whether the glass itself had relaxed, each of r²SCAN's forms was undone and relaxed, which can miss a gain. A form one hop away wasn't, and may include one. It's the end of a hop that was recorded, and others may end lower. In, Ga and Zn count as bonded to O, F or N within 2.65, 2.35 and 2.5 Å, and to Cl within 0.35 more. Two anions are bonded within 2.1 Å, or 2.3 with Cl. A metal's count of O leaves out an added O₂. Its bond to O is broken or made if it passes that length by 0.15 Å on both sides. Coordinates are in Å from the middle of the defect's anions, or from the O that has most of a lone hole, as are a form's distances to the chosen site and to other forms. The film's change leaves out any atom that is added or taken out, with its bonds.", "film's_making": "The film is modelled by 8 cubic, periodic and stoichiometric cells of 168 atoms, with no surface and no hydrogen of their own. A learned potential cooled each from a melt, at 10 K/ps from 1,900 to 700 K, at no pressure. r²SCAN relaxed the cells to zero pressure, though a cube keeps a shear stress of about 1 GPa, and aged them: it put a vacancy (neutral, and +2) or a proton at each O, or a hydride beside each metal atom, relaxed, undid that and relaxed again, and kept any form that was over 0.04 eV lower with no O–O or metal–metal bond. A wider search can still find lower ones. A sputtered or ALD film isn't made so, and its structure may differ.", "known_errors": "At 30 sites of ten such defects in three compositions, r²SCAN's search was repeated with up to twice the starts and other random shakes. Of their 55 forms, 51 kept their energy within 0.05 eV. The other four differed by 0.3 to 0.5 eV (20 to 35% of r²SCAN's mean gap), two each way, so a search can miss a lower form. The two that fell were among the five traps beside F or Cl, so the level (+1/−1) may well be too high, there by 0.15 eV. In cells four times as large, relaxed again in r²SCAN at the lower cutoff and with no new search, 55 formation energies moved by 0.13 eV, and 39 levels by 0.12 (root mean squares; both about 9% of that gap). Those of charged added O, of two holes and of two trapped electrons moved by up to 0.5. At the same structures, 16 r²SCAN levels differed in VASP by 0.04 eV, and 47 formation energies by 0.08 (root mean squares; 3 and 6% of that gap). At 15 sites this defect's formation energy at +1 was higher there, by 0.13 eV (9%) on average, for a reason that we haven't traced. From each method's conduction edge, 27 two-electron levels of added O, and of N, F or Cl in an O's place, lay on average 0.60 eV higher in r²SCAN than in the RPA with G₀W₀'s edge, and 0.42 higher in HSE06 (20 and 14% of G₀W₀'s gap). DD-PBE0's and HISS's differed from the RPA's by 2 and 4% of it (root mean squares).", "lab_check": "No energy or level of this defect in an amorphous film was compared with a measurement, so those and their trends with composition are unchecked. In crystals, the enthalpies of making ZnCl₂, GaCl₃ and InCl₃ from their metals' oxides and Cl₂, with O₂ given off, were compared with measured ones, at 298 K and with r²SCAN's harmonic modes. HSE06's were 0.06 eV off for each Cl (a root mean square; 25% of these small enthalpies), within our bar of 0.2 eV, r²SCAN's 28%, DD-PBE0's 24% and HISS's 9%. HSE06's changes between metals were off by 12% of the measured changes, within our bar of 50%. None has dispersion, which would lower these open crystals, so errors may cancel there. HSE06's gap of amorphous InGaZnO₄ is 21% under measured ones, and DD-PBE0's and HISS's are 8 to 9% over.", "cell": {"atoms": "In24 Ga24 Zn24 O96", "side_Å": 12.75, "film's_density_g/cm³": 5.84}, "site": "cell 6, site 119 (In3Zn), an O that was chosen at random, apart from its cell's others", "that_O_in_the_perfect_film": {"its_metals_(and_how_many_O_each_has)": "Zn at 1.91 Å (4 O), In at 2.16 Å (6 O), In at 2.16 Å (6 O), In at 2.29 Å (6 O)", "Bader_charge_e": -1.3, "electron's_potential_energy_over_the_mean_at_O_eV": 0.02, "atoms_within_3.5_Å_of_it_xyz": "O 0.00 0.00 0.00; Zn 0.26 -0.30 1.87; In -0.28 -1.47 -1.56; In -1.63 1.39 -0.31; In 1.66 1.57 -0.17; O 0.00 2.47 -1.16; O 1.85 0.92 1.79; O -1.52 0.22 -2.33; O -1.65 -2.49 -0.05; O 2.18 0.63 -2.00; Zn 0.30 1.22 -2.79; O 0.84 -2.16 2.05; O 1.31 -2.67 -0.98; O -1.49 2.40 1.56; Ga 2.11 -2.42 0.66; O -3.31 0.16 -0.39; O 3.24 -1.02 0.58; O -0.82 0.02 3.40"}, "cell's_gap_eV": {"r²SCAN": 1.39, "HSE06": 2.47, "DD-PBE0": 3.43, "HISS": 3.43, "HSE06, relaxed": 2.52}, "calculated_static_permittivity_in_the_correction": 13.1, "charges": [{"charge": "+1", "starting_structures": "22", "it_is": "a chloride ion", "its_anions": [{"atom": "Cl", "its_metals_(and_how_many_O_each_has)": "In at 2.54 Å (4 O), In at 2.59 Å (5 O), In at 2.65 Å (5 O)", "Bader_charge_e": -0.64}], "from_the_chosen_site_Å": 0.54, "film's_change": {"furthest_move": "Zn by 2.05 Å", "move_over_0.5_Å": "3 Zn, 7 O, 1 In and 2 Ga", "bonds_broken": "1 In–O, 1 Ga–O and 4 Zn–O", "bonds_made": "2 In–O, 1 Ga–O and 3 Zn–O"}, "atoms_within_3.5_Å_xyz": "Cl 0.00 0.00 0.00; In -1.73 1.69 -0.76; In -0.23 -1.46 -2.13; In 1.79 1.84 -0.65; O 0.60 -2.25 1.73; Zn -1.08 -1.35 2.37; O -0.27 0.31 2.94; O -0.02 2.52 -1.64; O -1.71 -2.38 -0.70; O 1.08 -2.64 -1.03; O 2.38 1.55 1.28; O -1.59 2.57 1.12; Ga 2.25 -2.22 0.67; O 3.16 -0.77 0.03; Zn -0.35 -3.23 0.34; O -1.46 0.20 -2.96; O 2.23 0.86 -2.44; O -3.26 0.34 -0.98", "its_own_atoms'_wavenumbers_cm⁻¹": [277, 233, 186], "formation_energy_eV": {"r²SCAN": 1.97, "HSE06": 2.22, "DD-PBE0": 2.58, "HISS": 2.57, "HSE06, relaxed": 2.24}, "of_which_the_images'_correction_in_r²SCAN_eV": 0.06, "to_add_for_a_free_energy_eV": {"against": "1 bar of Cl₂ and 0.2 bar of O₂"}}, {"charge": "−1", "starting_structures": "49, of which 36 shared their charge with a band, or had no bond to hold it", "it_is": "a chloride ion, with two electrons trapped near it", "its_anions": [{"atom": "Cl", "its_metals_(and_how_many_O_each_has)": "Zn at 2.30 Å (3 O), In at 2.52 Å (4 O), In at 2.54 Å (5 O), In at 2.82 Å (4 O)", "Bader_charge_e": -0.67}], "trapped_electrons": {"of_the_highest_filled_level": "In with 4 O has 20% (and gains 0.66 e), In with 4 O has 12% (and gains 0.43 e)", "closest_of_those_metals": "In–In at 2.83 Å, against 3.49 in the perfect film"}, "from_the_chosen_site_Å": 0.22, "film's_change": {"furthest_move": "O by 1.41 Å", "move_over_0.5_Å": "2 O, 1 In and 1 Zn", "bonds_broken": "4 In–O", "bonds_made": "2 In–O"}, "atoms_within_3.5_Å_xyz": "Cl 0.00 0.00 0.00; Zn 0.80 -0.09 2.15; In -1.74 1.79 -0.33; In -0.16 -1.68 -1.90; In 1.78 2.17 -0.25; O -1.50 -2.49 -0.21; O 2.13 1.21 1.62; O 1.03 -2.02 1.99; O -1.43 -0.19 -2.69; O 1.46 -2.59 -1.06; O 2.33 0.86 -1.96; Zn 0.52 1.26 -2.86; O -3.15 0.30 -0.56; O -1.22 2.61 1.49; Ga 2.28 -2.26 0.57; O -0.90 2.40 -2.14; Zn -0.73 -2.87 1.57; O -0.55 0.24 3.37", "its_own_atoms'_wavenumbers_cm⁻¹": [308, 267, 151], "trapped_electrons'_Kohn–Sham_level_from_the_conduction_edge_eV": {"r²SCAN": -0.11, "HSE06": -0.65, "DD-PBE0": -1.47, "HISS": -1.12, "HSE06, relaxed": -0.73}, "formation_energy_eV": {"r²SCAN": 4.69, "HSE06": 4.45, "DD-PBE0": 4.06, "HISS": 4.33, "HSE06, relaxed": 4.39}, "of_which_the_images'_correction_in_r²SCAN_eV": 0.07, "to_add_for_a_free_energy_eV": {"against": "1 bar of Cl₂ and 0.2 bar of O₂"}}], "between_the_charges'_forms_in_r²SCAN_Å": {"+1 and −1": 0.5}, "levels_from_the_conduction_edge_eV": {"(+1/−1)": {"r²SCAN": 1.36, "HSE06": 1.12, "DD-PBE0": 0.74, "HISS": 0.88, "HSE06, relaxed": 1.08}}, "stablest_of_these_charges_at_the_conduction_edge,_before_any_hop": {"r²SCAN": "+1", "HSE06": "+1", "DD-PBE0": "+1", "HISS": "+1", "HSE06, relaxed": "+1"}, "those_methods_agree_on_it": true, "formation_energy_of_this_site's_bare_vacancy,_before_any_settling_elsewhere,_by_charge_eV": {"+2": {"r²SCAN": 4.41, "HSE06": 4.59, "DD-PBE0": 5.45, "HISS": 5.71, "HSE06, relaxed": 4.62}, "0": {"r²SCAN": 3.89, "HSE06": 3.65, "DD-PBE0": 3.72, "HISS": 4.14, "HSE06, relaxed": 3.64}}, "energy_of_filling_it_from_½Cl₂,_with_electrons_at_the_conduction_edge_eV": {"from charge 0 to +1": {"r²SCAN": -1.92, "HSE06": -1.43, "DD-PBE0": -1.14, "HISS": -1.57, "HSE06, relaxed": -1.41}, "from charge +2 to +1": {"r²SCAN": -2.43, "HSE06": -2.37, "DD-PBE0": -2.87, "HISS": -3.13, "HSE06, relaxed": -2.38}}, "if_it_parts_into_that_vacancy_and_a_distant_ion": {"added_ions_compared_in_this_cell": 2, "formation_energy_of_the_lowest_at_−1_eV": {"r²SCAN": -0.39, "HSE06": -0.28, "DD-PBE0": -0.75, "HISS": -0.94, "HSE06, relaxed": -0.32}, "its_sum_with_the_neutral_vacancy's_eV": {"r²SCAN": 3.5, "HSE06": 3.37, "DD-PBE0": 2.97, "HISS": 3.21, "HSE06, relaxed": 3.32}, "that_sum_over_the_searched_form_at_−1_eV": {"r²SCAN": -1.18, "HSE06": -1.08, "DD-PBE0": -1.09, "HISS": -1.12, "HSE06, relaxed": -1.07}, "level_(+1/−1)_with_that_sum,_from_the_conduction_edge_eV": {"r²SCAN": 0.77, "HSE06": 0.57, "DD-PBE0": 0.2, "HISS": 0.32, "HSE06, relaxed": 0.54}}, "notes": ["At charge +1, this is the form into which it settled while its hops were searched, 0.44 eV under the first search's lowest in r²SCAN. ", "At charge +1, the film doesn't go back once the defect is undone, but in r²SCAN stays 0.66 eV over where it began.", "At charge −1, in r²SCAN, the highest filled level lies over the conduction edge or within 0.3 eV of it, so in a larger cell the band may take its electrons.", "In r²SCAN, HSE06, DD-PBE0, HISS and relaxed HSE06 it's a shallow donor here, unless the ion can leave its site behind, and this form at −1 is at most metastable."], "note_on_the_runs": "A run of rough relaxations has up to four, with the time of all and the steps of the longest.", "run_times": ["rough r²SCAN relaxations of a search, in our DFT code, 45 runs (168 atoms): 53 to 1,739 s each on 4 vCPUs (AMD EPYC, Intel Xeon).", "relaxations with a learned potential, and not DFT (168 atoms): 5 s on one shared H100.", "r²SCAN relaxation and single point, in our DFT code, 4 runs (168 atoms): 328 to 550 s each on 8 vCPUs (AMD EPYC 9755, Intel Xeon).", "single points in HSE06, DD-PBE0, HISS, with the search for lower states, in our DFT code, 3 runs (168 atoms): 40 to 57 s each on one H100.", "HSE06 relaxation and single point, in our DFT code, 3 runs (168 atoms): 24 to 32 s each on one H100.", "r²SCAN force constants by finite differences, in our DFT code, 4 runs (168 atoms): 231 to 445 s each on 8 vCPUs (AMD EPYC, AMD EPYC 9755, Intel Xeon).", "the molecule Cl₂ in each method, with its modes, in our DFT code (2 atoms): 143 s on 8 vCPUs (AMD EPYC).", "the molecule O₂ in each method, in our DFT code (2 atoms): 231 s on 8 vCPUs (AMD EPYC).", "r²SCAN relaxation and single point, in our DFT code (168 atoms): 17 s on one H100.", "single points in HSE06, DD-PBE0, HISS, with the search for lower states, in our DFT code (168 atoms): 39 s on one H200.", "HSE06 relaxation and single point, in our DFT code (168 atoms): 20 s on one H200.", "single points in r²SCAN, HSE06, DD-PBE0, HISS, with the search for lower states, in our DFT code (168 atoms): 146 s on one H100.", "single points in HSE06, with the search for lower states, in our DFT code (168 atoms): 40 s on one H100."]}